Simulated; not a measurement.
{"material": "amorphous Si₆₂B₃₁Al₇ oxide", "family": "silicate glasses and oxynitrides", "design": {"base": "Si", "second": "B", "second_percent": 31, "third": "Al", "third_percent": 7, "fourth": null, "fourth_percent": 0, "nitrogen": 0}, "nominal_atomic_percent": {"Al": 2.49, "B": 11.03, "O": 64.41, "Si": 22.06}, "method": "One cell of this glass, which learned potentials quenched from the melt and DFT then relaxed. One cell's values scatter about the glass's. Springs kept the hot anions from pairing. So fast a quench leaves more disorder than a real glass has, and the composition may really crystallise or unmix. VASP then calculated the cells in r²SCAN+rVV10 at one k-point, without spin. A learned potential proposes how the ions follow a strain or a field, and directions in which it slides are pinned. That can leave one cell's modulus a fifth too high. The moduli are Voigt's averages, an upper bound. Neighbours are counted within 1.32 times the cation's usual distance to its three nearest anions, and their means are over the cations. The mean bond length averages each kind of bond's median. The formation energy is from the elements' crystals and molecules, with no correction. The electrons' responses are plain r²SCAN's. The spectrum is of independent electrons on a finer mesh, with the empty bands raised by HSE06's shift. Tauc's line is fitted where α is 30,000 to 200,000 per cm, and no gap is given where it ends well below the cells' lowest transitions. The index is at 633 nm, from ε∞ in a finite field, with that spectrum's dispersion.", "check_against_measurements": {"summary": "Against measurements on dense films and bulk glasses of oxides and oxynitrides, this method's mean error, and its root-mean-square error in a change, were: density 1% low and 5% (45 cases); Young's modulus 18% low and 21% (29 cases); index 1% high and 3% (34 cases); dielectric constant κ 3% low and 37% (76 cases); Tauc gap 13% low and 23% (31 cases, and 1 with no value). Over amorphous materials of all sorts, they were 1% high and 2% for 50 bond lengths, and 1% high and 13% for 53 coordination numbers. No formation energy or thermal conductivity was compared.", "properties": {"density": {"bar": "met", "least_change_taken_as_resolved": "12%"}, "Young's modulus": {"bar": "missed, with an error in a change of 21% (23% among films), against a bar of 11% and 64% for predicting no change", "least_change_taken_as_resolved": "26%"}, "refractive index": {"bar": "missed, with an error in a change of 4.1% among films, against a bar of 3.5% and 19% for predicting no change", "least_change_taken_as_resolved": "7%"}, "dielectric constant κ": {"bar": "missed, with an error in a change of 37% (45% among films), against a bar of 15% and 90% for predicting no change", "least_change_taken_as_resolved": "57%"}, "Tauc gap": {"bar": "missed, with an error in a change of 23%, against a bar of 9% and 39% for predicting no change", "least_change_taken_as_resolved": "26%"}, "mean bond length": {"bar": "missed, with an error in a change of 2.7% among films, against a bar of 2% and 22% for predicting no change", "least_change_taken_as_resolved": "4%"}, "mean coordination number": {"bar": "missed, with an error in a change of 13% (15% among films), against a bar of 10% and 69% for predicting no change", "least_change_taken_as_resolved": "17%"}}}, "atoms_in_the_cell": {"Al": 3, "B": 11, "O": 65, "Si": 22}, "density_g_per_cm3": 2.09, "youngs_modulus_gpa": 50.6, "mean_coordination": 3.694, "mean_bond_length_angstrom": 1.566, "formation_energy_ev_per_atom": -2.831, "static_dielectric_constant": 3.876, "refractive_index": 1.454, "tauc_gap_ev": 7.858, "bulk_modulus_gpa": 29.511, "shear_modulus_gpa": 20.836, "electronic_dielectric_constant": 2.091, "hse06_gap_between_levels_at_gamma_ev": 7.036, "failures": [], "structure_from_the_learned_potential": {"cubic_cell_side_angstrom": 11.393, "positions_angstrom": {"Al": [[9.023, 0.737, 6.966], [1.285, 11.146, 2.846], [4.037, 4.89, 11.046]], "B": [[2.292, 2.864, 9.922], [9.167, 9.565, 7.941], [7.225, 9.049, 9.251], [10.154, 7.306, 1.594], [0.301, 2.172, 3.947], [3.412, 7.168, 1.597], [2.937, 5.207, 6.291], [7.336, 4.462, 3.934], [0.338, 6.332, 2.822], [10.25, 0.878, 9.436], [9.24, 1.815, 4.155]], "O": [[2.793, 3.752, 10.782], [0.887, 0.27, 1.241], [6.393, 4.376, 2.966], [9.227, 1.446, 5.405], [11.264, 0.929, 10.314], [1.78, 8.321, 7.198], [10.385, 2.803, 3.864], [10.536, 4.089, 7.943], [4.782, 1.179, 0.178], [9.116, 0.175, 9.652], [5.384, 4.327, 0.517], [0.076, 7.017, 1.631], [4.962, 1.374, 7.01], [3.781, 5.997, 5.592], [7.866, 9.408, 10.425], [4.886, 9.278, 3.176], [4.425, 10.998, 9.497], [4.128, 6.018, 9.693], [1.05, 6.913, 3.812], [1.646, 7.004, 9.421], [8.524, 5.495, 7.209], [5.812, 7.228, 4.496], [0.326, 0.881, 3.799], [10.049, 9.308, 9.007], [4.931, 11.171, 4.947], [7.018, 4.426, 5.238], [6.947, 8.027, 2.197], [6.47, 3.679, 7.594], [7.533, 1.283, 7.575], [7.726, 3.104, 1.075], [7.53, 5.733, 1.002], [3.542, 8.639, 10.383], [11.034, 6.64, 7.559], [8.39, 1.557, 3.15], [9.336, 7.015, 2.694], [4.636, 6.872, 2.11], [8.653, 4.559, 3.551], [9.305, 7.653, 0.553], [2.601, 8.078, 2.149], [9.838, 1.419, 1.027], [1.981, 5.653, 7.154], [1.305, 3.033, 4.277], [11.225, 5.067, 2.957], [7.883, 9.022, 8.053], [4.44, 8.265, 6.623], [10.223, 10.285, 0.226], [2.657, 8.751, 4.795], [5.893, 8.81, 9.332], [3.057, 3.862, 6.092], [9.45, 10.461, 6.99], [10.456, 5.026, 5.498], [1.068, 3.095, 9.315], [5.442, 10.066, 0.304], [2.987, 11.137, 3.086], [3.042, 6.462, 0.422], [5.633, 2.018, 9.348], [5.501, 0.275, 2.499], [3.224, 10.536, 6.802], [2.965, 1.718, 9.579], [2.887, 1.329, 5.495], [7.367, 0.531, 0.828], [0.7, 9.549, 3.218], [10.372, 1.551, 8.208], [0.877, 2.44, 6.734], [6.077, 6.216, 6.907]], "Si": [[4.496, 10.821, 3.429], [8.315, 1.663, 1.5], [5.051, 6.951, 5.909], [5.566, 7.865, 3.029], [4.831, 9.623, 10.245], [3.006, 8.99, 6.36], [1.735, 8.39, 3.51], [3.069, 7.106, 10.204], [4.425, 1.157, 9.992], [7.048, 4.936, 6.772], [10.941, 0.366, 0.441], [8.099, 7.105, 1.586], [4.038, 0.396, 6.13], [6.19, 2.081, 7.829], [1.237, 6.935, 7.837], [0.114, 2.829, 8.075], [10.18, 4.497, 4.017], [9.351, 10.028, 10.294], [5.782, 0.15, 0.934], [10.131, 5.37, 7.06], [2.076, 2.675, 5.673], [6.727, 4.36, 1.353]]}}, "structure_relaxed_by_dft": {"cubic_cell_side_angstrom": 11.385, "positions_angstrom": {"Al": [[9.034, 0.724, 6.952], [1.284, 11.132, 2.848], [4.021, 4.898, 11.032]], "B": [[2.289, 2.873, 9.903], [9.148, 9.54, 7.927], [7.205, 9.029, 9.25], [10.168, 7.294, 1.574], [0.313, 2.175, 3.937], [3.414, 7.164, 1.608], [2.925, 5.216, 6.305], [7.317, 4.464, 3.929], [0.35, 6.321, 2.811], [10.249, 0.866, 9.421], [9.245, 1.814, 4.152]], "O": [[2.771, 3.77, 10.769], [0.894, 0.256, 1.24], [6.382, 4.383, 2.949], [9.238, 1.443, 5.401], [11.261, 0.919, 10.302], [1.774, 8.32, 7.206], [10.386, 2.807, 3.867], [10.527, 4.076, 7.906], [4.773, 1.183, 0.186], [9.115, 0.157, 9.635], [5.382, 4.336, 0.487], [0.095, 7.004, 1.615], [4.972, 1.363, 7.019], [3.766, 6.013, 5.603], [7.852, 9.397, 10.422], [4.893, 9.283, 3.16], [4.426, 10.99, 9.499], [4.102, 6.026, 9.678], [1.057, 6.904, 3.806], [1.618, 7.013, 9.437], [8.512, 5.49, 7.194], [5.804, 7.239, 4.509], [0.327, 0.882, 3.787], [10.031, 9.276, 9.0], [4.928, 11.149, 4.956], [6.992, 4.435, 5.232], [6.958, 8.017, 2.207], [6.473, 3.666, 7.586], [7.549, 1.272, 7.57], [7.721, 3.102, 1.07], [7.539, 5.728, 0.995], [3.528, 8.636, 10.408], [11.015, 6.641, 7.557], [8.397, 1.563, 3.142], [9.347, 6.998, 2.684], [4.641, 6.874, 2.118], [8.64, 4.549, 3.553], [9.304, 7.656, 0.542], [2.601, 8.077, 2.153], [9.834, 1.416, 1.013], [1.975, 5.657, 7.179], [1.322, 3.034, 4.259], [11.221, 5.058, 2.945], [7.858, 9.003, 8.045], [4.438, 8.276, 6.639], [10.216, 10.275, 0.224], [2.665, 8.743, 4.801], [5.87, 8.791, 9.344], [3.045, 3.873, 6.097], [9.438, 10.437, 6.976], [10.452, 5.041, 5.48], [1.064, 3.08, 9.287], [5.429, 10.061, 0.322], [2.984, 11.122, 3.095], [3.043, 6.451, 0.433], [5.662, 2.0, 9.353], [5.494, 0.298, 2.508], [3.208, 10.54, 6.806], [2.984, 1.736, 9.563], [2.904, 1.339, 5.493], [7.362, 0.525, 0.828], [0.699, 9.54, 3.229], [10.37, 1.535, 8.188], [0.87, 2.436, 6.702], [6.058, 6.21, 6.918]], "Si": [[4.497, 10.819, 3.433], [8.313, 1.66, 1.494], [5.042, 6.959, 5.921], [5.573, 7.868, 3.036], [4.816, 9.617, 10.257], [2.999, 8.992, 6.368], [1.74, 8.386, 3.517], [3.045, 7.108, 10.212], [4.435, 1.16, 9.987], [7.034, 4.934, 6.768], [10.941, 0.361, 0.439], [8.107, 7.101, 1.581], [4.04, 0.396, 6.137], [6.207, 2.07, 7.828], [1.221, 6.938, 7.848], [0.109, 2.816, 8.048], [10.169, 4.499, 4.004], [9.342, 10.006, 10.289], [5.776, 0.156, 0.943], [10.118, 5.371, 7.046], [2.084, 2.68, 5.659], [6.719, 4.36, 1.336]]}}, "run_times": ["melt and quench on the learned potential PET-MAD-S 1.6 (with VASP's single points, to correct its pressure), 6 runs (96 to 104 atoms): 6,424 to 7,349 s each on 4 vCPUs (AMD EPYC).", "r²SCAN+rVV10 relaxation in VASP, 6 runs (96 to 104 atoms): 205 to 749 s each on 16 vCPUs (AMD EPYC, Intel Xeon).", "r²SCAN response to a field in VASP, 4 runs (96 to 104 atoms): 765 to 1,989 s each on 16 vCPUs (AMD EPYC, Intel Xeon).", "r²SCAN response to a field in VASP (again, by damped steps, as the Born charges had missed their sum rule), 3 runs (96 to 104 atoms): 1,339 to 2,647 s each on 16 vCPUs (AMD EPYC).", "r²SCAN+rVV10 force constants in VASP, 4 runs (96 to 104 atoms): 417 to 549 s each on 16 vCPUs (AMD EPYC, Intel Xeon).", "r²SCAN+rVV10 elastic constants in VASP, 6 runs (96 to 104 atoms): 578 to 1,846 s each on 16 vCPUs (AMD EPYC, Intel Xeon).", "HSE06 levels in VASP, 4 runs (96 to 104 atoms): 119 to 214 s each on 16 vCPUs (AMD EPYC, Intel Xeon).", "r²SCAN optical spectrum in VASP, 4 runs (96 to 104 atoms): 391 to 707 s each on 16 vCPUs (AMD EPYC, Intel Xeon)."]}